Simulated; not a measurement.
{"film": "hydrogenated amorphous silicon carbonitride (SiCN:H) with 39% H", "gas": "H₂", "method": "Plane-wave PAW DFT in VASP 6.6.1, at Γ, in fixed periodic cells with one neutral molecule or atom of the gas. The learned potential PET-MAD-S 1.6, with D3, proposed the sites and paths, and chose the optimiser's steps. Any structure here was then relaxed on r²SCAN+rVV10's own forces, with a cutoff of 400 eV and VASP's standard PAW datasets for most non-metals. Those settings also gave the vibrations, and leave multiple bonds such as N₂'s about 1% too long. Energies are single points at those structures, with more accurate datasets and a cutoff of 600 eV, in r²SCAN+rVV10, rev-vdW-DF2, PBE0-D3(BJ) and r²SCAN. The last lacks long-range dispersion, and any of them may prefer another site or path than the first's. Spin is assumed to be absent. Energies have no zero-point or thermal term, unless they say so.", "cells": "The film is modelled by 5 periodic cells, with no surface, which were chosen from 12 for a low energy and a wide gap. Each was built from chosen groups, with no dangling bond, by Wooten, Winer and Weaire's bond switching on our own rough springs, at a chosen 1.9 g/cm³, so its chemistry is assumed, and a deposited film has more defects. The learned potential PET-MAD-S 1.6 then relaxed each, with or without a brief anneal, and kept whichever of 50 or more local disturbances lowered it, and r²SCAN+rVV10 relaxed it to zero stress. This case tried 5 of them, with their atoms relaxed again in VASP.", "check_against_measurements": "This case has no verdict of its own. r²SCAN+rVV10's medians, with zero-point energy, were compared with measurements by marks that were set beforehand. Plain, melt-quenched amorphous SiO₂ passes, against silica glass. For He, Ne, H₂, O₂, Ar and N₂ the barriers to diffusion are off by 0.11 eV (14%) on average, and the permeabilities, at 200 to 1,000 °C, by a factor of 5. With Kr too, the permeabilities' activation energies are off by 0.16 eV (19%). Ar's barriers are too high, and O₂'s and N₂'s too low. SiO₂ of ordinary density that was built by bond switching is too open: its permeabilities are about 30 times too high, and their activation energies just miss their mark of 25%. A looser set of four barriers to diffusion, whose real films may differ from these cells, is off by 44%, and misses its mark of 35%. He's in amorphous ZrSiO₄ is within 1%, and water's is too low by under 10% in SiO₂ and by about a quarter in porous SiCOH, but H₂'s in hydrogenated carbon is six times too high. Against membranes that probably have pores or defects, with no mark, the activation energies of He and H₂ in SiC:H are six to eight times too high, and in the most methylated SiCOH, He's is about 20% too high and CO₂'s a third of the measured one. So a deposited film may pass a gas far more easily than these cells do.", "known_errors": "These are of the barrier to permeation in r²SCAN+rVV10, with percentages of the values' mean size. A case's cells scatter by 0.42 eV (37%) on average, as a standard deviation, so a median of five is itself rough. In cells of 22 films, nearly all of light elements, eight k-points or single points in a second code (our DFT code) each moved it by under 0.01 eV (under 1%) on average. Relaxing at the final settings moved it by 0.02 eV (1%), mostly through one cell that fell by a fifth. In the learned potential, eight copies of the cell with one molecule lowered it by 0.04 eV (3%) on average, and by up to 0.12 eV, in the 20 that converged. A harder search from another seed gave the same value, to 0.03 eV, in 24 of 28 cells, a lower one in two, a higher one in one, and no path in one. ", "film_alone": {"atoms_in_a_cell": {"Si": 36, "N": 22, "C": 28, "H": 54}, "density_g_per_cm3": 1.9, "median_gap_at_Γ_eV": {"r²SCAN+rVV10": 3.89, "rev-vdW-DF2": 3.31, "PBE0-D3(BJ)": 5.46, "r²SCAN": 3.99}}, "definitions": "A cell's path is the lowest that was found on which the gas can go on without end, in any one direction, through the periodic film. A window is a narrow place between two voids, and a top is a maximum of the energy along a path. The barrier to permeation is the highest top's energy minus the free gas's, and is negative where the whole path lies below that. The barrier to diffusion is that top's energy minus the cell's lowest site's, for a gas that has come to equilibrium among the sites. The gas has to stay whole, with no new covalent bond, though it may bind to a metal's ion, and H₂O, NH₃, HF and H₂ to any cation. Nothing here includes pinholes, cracks, grain boundaries, pores wider than a cell or transport after a reaction, any of which can carry far more in a real film. The potential searched the windows, dropping any hop in which the gas reacts, and it alone shows that a path joins up. DFT converged those of its tops that could be the highest, and their rivals, and then relaxed to both sides of the highest. A ring is a loop of the film's bonds at that top. The gas is followed in straight lines from the top to the minima on both sides, and may cross the smallest ring well before or after the top, which counts only if that ring is still whole. A larger ring is also named if one was found around the gas at the top. A top's lowest vibration is taken for the one along the path, and is left out. The gas's vibrations are harmonic, with the film held. One whose force constant is negative or under 0.05 eV/Å² is listed as soft, and is raised to that wherever it's used. The film's strain energy is that of its atoms as they stand, with the gas taken away, minus the relaxed film's. Two of the film's atoms count as bonded up to 0.33 Å beyond their covalent radii's sum, but not a metal to a metal, Si or Ge, nor two cations that only share an edge. A bond is listed as broken or made only if their distance also changes by more than 0.5 Å.", "cells_with_a_value": 5, "doubts": ["Some of these results are doubtful; see the notes after them."], "median_barrier_to_permeation_eV": {"r²SCAN+rVV10": 0.14, "rev-vdW-DF2": 0.16, "PBE0-D3(BJ)": 0.07, "r²SCAN": 0.22}, "methods_with_dispersion_agree_on_that": {"on_the_sign": true, "spread_eV": 0.09, "as_a_percent_of_r²SCAN+rVV10's": 64}, "median_barrier_to_diffusion_eV": {"r²SCAN+rVV10": 0.26, "rev-vdW-DF2": 0.29, "PBE0-D3(BJ)": 0.22, "r²SCAN": 0.26}, "r²SCAN+rVV10's_medians_with_the_gas's_zero-point_energy_eV": {"permeation": 0.22, "diffusion": 0.28}, "rough_permeability": {"about": "By transition-state theory at each cell's highest top alone: (kT/h) × (q_top/q_gas) × exp(−E/kT) × L²/(3V) ÷ RT. E is the barrier to permeation with no zero-point energy, L the path's repeat and V the cell's volume. q_top is the partition function of the gas's vibrations there, less the lowest, and q_gas the free ideal gas's in a unit volume, both from the bottoms of their wells. Every method takes r²SCAN+rVV10's vibrations. For a dilute gas, the flux through a film is this times the difference in pressure, divided by the thickness. It leaves out other paths and tops, tunnelling, the film's own motion and any change in the film on heating. It's therefore uncertain by a power of ten at best, and by many where the barrier is high, the film is cold or the cells differ.", "median_log10_of_mol_per_m_s_Pa": {"25 °C": {"r²SCAN+rVV10": -16.1, "rev-vdW-DF2": -16.5, "PBE0-D3(BJ)": -14.9, "r²SCAN": -17.6}, "200 °C": {"r²SCAN+rVV10": -14.8, "rev-vdW-DF2": -15.1, "PBE0-D3(BJ)": -14.1, "r²SCAN": -15.7}, "400 °C": {"r²SCAN+rVV10": -14.1, "rev-vdW-DF2": -14.3, "PBE0-D3(BJ)": -13.6, "r²SCAN": -14.8}}, "r²SCAN+rVV10's_in_each_cell": {"25 °C": [-14.2, -17.1, -16.1, -14.6, -25.3], "200 °C": [-13.5, -15.4, -14.8, -13.7, -20.6], "400 °C": [-13.1, -14.4, -14.1, -13.2, -18.2]}}, "by_cell": {"cell 1": {"search": "The potential tried 72 windows and relaxed 24 hops among 35 sites, in 12,211 force calls. The path repeats after 11.6 Å. DFT was run at 1 of its 3 tops, and at 1 of rival paths.", "highest_top": {"energy_above_the_free_gas_eV": {"r²SCAN+rVV10": 0.04, "rev-vdW-DF2": 0.05, "PBE0-D3(BJ)": 0.0, "r²SCAN": 0.12}, "r²SCAN+rVV10": {"zero-point_energy_above_the_free_gas's_eV": 0.07, "gas's_wavenumbers_per_cm": [170, 240, 290, 430, 4380], "gas's_bonds_Å": [0.744], "nearest_contacts_Å": "H···H 2.22, H···H 2.27, H···H 2.33, H···H 2.53, H···H 2.56, H···H 2.65", "gas's_Bader_charge": 0.0, "from_its_centre_to_the_untouched_film's_nearest_atom_Å": 2.03, "film's_largest_move_Å": "H 0.24", "film's_strain_energy_eV": 0.03, "film's_bonds_changed": "none", "gas's_atoms_from_its_centre_Å": "H 0.20 0.16 0.27; H -0.20 -0.16 -0.27", "film's_atoms_within_4_Å_of_that_centre": "H -1.84 1.27 0.21; H 1.58 -1.69 -0.11; H -1.54 -0.48 -2.08; H 0.64 -2.38 1.21; H 1.23 2.47 0.18; H 2.42 1.37 -0.53; H 2.22 1.43 1.22; C 1.59 -2.44 0.67; C -2.50 1.58 -0.61; C 2.23 2.04 0.31; H -0.28 1.75 -2.65; Si -2.88 0.07 -1.73; H -1.71 -2.84 -0.81; H 2.39 -2.18 1.38; H -2.96 -1.35 1.67; Si -1.82 3.13 -1.53; H -3.44 1.91 -0.15; H 0.20 -3.64 -1.52; N -0.88 2.54 -2.92"}}, "barrier_to_diffusion_eV": {"r²SCAN+rVV10": 0.15, "rev-vdW-DF2": 0.19, "PBE0-D3(BJ)": 0.13, "r²SCAN": 0.15}, "the_step_across_that_top_in_r²SCAN+rVV10": {"gas's_move_Å": 5.8, "film's_largest_move_Å": 0.1, "smallest_ring_found_that_the_gas_passes_through": "Si₁₂C₆N₆", "top_above_the_minima_on_its_two_sides,_at_the_relaxations'_settings_eV": [0.13, 0.15]}}, "cell 2": {"search": "The potential tried 72 windows and relaxed 26 hops among 33 sites, in 17,382 force calls. The path repeats after 11.3 Å. DFT was run at 1 of its 4 tops, and at 0 of rival paths.", "highest_top": {"energy_above_the_free_gas_eV": {"r²SCAN+rVV10": 0.21, "rev-vdW-DF2": 0.24, "PBE0-D3(BJ)": 0.15, "r²SCAN": 0.28}, "r²SCAN+rVV10": {"it_is": "a converged saddle", "zero-point_energy_above_the_free_gas's_eV": 0.08, "gas's_wavenumbers_per_cm": ["soft", 250, 390, 550, 4440], "gas's_bonds_Å": [0.74], "nearest_contacts_Å": "H···H 2.13, H···H 2.19, H···H 2.20, H···H 2.21, H···H 2.22, H···H 2.33", "gas's_Bader_charge": -0.01, "from_its_centre_to_the_untouched_film's_nearest_atom_Å": 1.99, "film's_largest_move_Å": "H 0.49", "film's_strain_energy_eV": 0.07, "film's_bonds_changed": "none", "gas's_atoms_from_its_centre_Å": "H 0.08 -0.28 -0.22; H -0.08 0.28 0.22", "film's_atoms_within_4_Å_of_that_centre": "H 0.32 -1.23 1.67; H 0.57 1.91 -1.10; H -1.69 -1.54 0.26; H 0.19 0.61 -2.24; H 0.02 1.98 1.60; H 1.31 0.87 2.06; H -0.49 -2.51 -0.55; C 0.36 1.69 -2.14; C -1.57 -2.39 -0.43; C 1.08 1.92 1.90; H 1.66 2.27 1.05; C -0.03 -1.65 2.62; H -1.09 -1.38 2.74; H -1.37 -1.21 -2.90; H 1.24 1.92 -2.75; Si -2.37 -1.89 -2.01; H 1.89 -3.12 0.14; H -2.33 1.91 -2.07; H 0.52 -1.16 3.43; H 2.72 -1.09 2.27; H -3.39 -0.88 -1.64; H 0.28 3.93 0.09; Si -1.19 2.49 -2.83"}}, "barrier_to_diffusion_eV": {"r²SCAN+rVV10": 0.34, "rev-vdW-DF2": 0.39, "PBE0-D3(BJ)": 0.31, "r²SCAN": 0.33}, "the_step_across_that_top_in_r²SCAN+rVV10": {"gas's_move_Å": 5.4, "film's_largest_move_Å": 0.1, "smallest_ring_found_that_the_gas_passes_through": "Si₁₃C₁₀N₃", "top_above_the_minima_on_its_two_sides,_at_the_relaxations'_settings_eV": [0.31, 0.32]}}, "cell 3": {"search": "The potential tried 73 windows and relaxed 32 hops among 27 sites, in 17,973 force calls. The path repeats after 11.1 Å. DFT was run at 1 of its 6 tops, and at 4 of rival paths.", "highest_top": {"energy_above_the_free_gas_eV": {"r²SCAN+rVV10": 0.14, "rev-vdW-DF2": 0.16, "PBE0-D3(BJ)": 0.07, "r²SCAN": 0.22}, "r²SCAN+rVV10": {"it_is": "a converged saddle", "zero-point_energy_above_the_free_gas's_eV": 0.08, "gas's_wavenumbers_per_cm": [190, 290, 370, 490, 4380], "gas's_bonds_Å": [0.744], "nearest_contacts_Å": "H···H 1.84, H···H 2.09, H···H 2.13, H···H 2.32, H···C 2.53, H···H 2.53", "gas's_Bader_charge": -0.01, "from_its_centre_to_the_untouched_film's_nearest_atom_Å": 1.96, "film's_largest_move_Å": "H 0.46", "film's_strain_energy_eV": 0.05, "film's_bonds_changed": "none", "gas's_atoms_from_its_centre_Å": "H -0.02 -0.26 0.27; H 0.02 0.26 -0.27", "film's_atoms_within_4_Å_of_that_centre": "H -1.74 0.72 1.06; H -0.36 1.37 -1.68; H -0.61 -2.21 0.72; H 2.10 -0.16 1.20; H 2.56 -0.45 -0.46; C 2.64 -0.86 0.55; C 0.15 -2.48 1.46; H 0.09 -1.77 2.29; C -2.60 0.45 1.68; Si 1.85 -2.57 0.69; H -2.64 -0.64 1.77; H -2.18 -2.18 -1.25; Si -1.36 2.43 -1.93; H -3.00 0.78 -1.67; H -1.39 -0.20 -3.27; H -0.74 -2.89 -2.02; N -1.43 3.35 -0.35; H 2.43 1.99 -2.18; N 1.52 3.47 0.58; H 1.84 -2.93 -1.70; H 0.23 2.21 3.17; H -0.11 -3.47 1.85; N 1.77 -3.42 -0.81; C -1.84 -2.84 -2.06; N -2.85 1.62 -2.23; H 0.53 3.58 -1.66"}}, "barrier_to_diffusion_eV": {"r²SCAN+rVV10": 0.26, "rev-vdW-DF2": 0.29, "PBE0-D3(BJ)": 0.22, "r²SCAN": 0.26}, "the_step_across_that_top_in_r²SCAN+rVV10": {"gas's_move_Å": 4.2, "film's_largest_move_Å": 0.2, "smallest_ring_found_that_the_gas_passes_through": "Si₁₃C₆N₇", "top_above_the_minima_on_its_two_sides,_at_the_relaxations'_settings_eV": [0.19, 0.13]}}, "cell 4": {"search": "The potential tried 73 windows and relaxed 33 hops among 31 sites, in 17,293 force calls. The path repeats after 11.6 Å. DFT was run at 5 of its 7 tops, and at 0 of rival paths.", "highest_top": {"energy_above_the_free_gas_eV": {"r²SCAN+rVV10": 0.08, "rev-vdW-DF2": 0.09, "PBE0-D3(BJ)": 0.02, "r²SCAN": 0.16}, "r²SCAN+rVV10": {"it_is": "the highest of a few structures that were relaxed across the path, as no saddle converged near the proposed one", "zero-point_energy_above_the_free_gas's_eV": 0.07, "gas's_wavenumbers_per_cm": ["soft", 260, 290, 490, 4370], "gas's_bonds_Å": [0.744], "nearest_contacts_Å": "H···H 1.90, H···H 1.93, H···H 2.15, H···H 2.28, H···H 2.31, H···H 2.62", "gas's_Bader_charge": -0.01, "from_its_centre_to_the_untouched_film's_nearest_atom_Å": 2.11, "film's_largest_move_Å": "H 0.22", "film's_strain_energy_eV": 0.03, "film's_bonds_changed": "none", "gas's_atoms_from_its_centre_Å": "H 0.25 -0.07 0.26; H -0.25 0.07 -0.26", "film's_atoms_within_4_Å_of_that_centre": "H -1.93 0.94 -0.46; H 2.02 0.64 0.57; H 0.44 -2.19 -0.56; H -2.08 -0.98 0.17; H -0.68 -0.11 2.38; H 1.07 2.49 -0.60; H 1.46 0.66 2.47; C -2.34 1.86 -0.87; C -3.05 -0.86 0.67; C 0.95 -3.11 -0.25; H 0.62 2.33 -2.30; H 0.46 -2.37 2.33; C 0.55 2.99 -1.43; N -1.44 -0.09 3.06; Si 3.43 0.22 0.42; N 1.46 -2.19 2.44; Si -1.22 3.33 -0.97; Si -2.93 0.20 2.25; Si 2.27 -2.83 1.05; H 3.05 1.37 -1.76; H 0.19 -3.81 0.10; N -2.84 1.93 1.89; H -3.29 -1.87 1.04; C 3.56 -1.67 0.33; H -1.38 1.16 -3.53; C 1.93 0.51 3.45; H 1.40 -3.55 -1.15"}}, "barrier_to_diffusion_eV": {"r²SCAN+rVV10": 0.17, "rev-vdW-DF2": 0.2, "PBE0-D3(BJ)": 0.14, "r²SCAN": 0.17}}, "cell 5": {"search": "The potential tried 72 windows and relaxed 22 hops among 28 sites, in 22,126 force calls. The path repeats after 11.5 Å. DFT was run at 1 of its 3 tops, and at 1 of rival paths.", "highest_top": {"energy_above_the_free_gas_eV": {"r²SCAN+rVV10": 0.65, "rev-vdW-DF2": 0.71, "PBE0-D3(BJ)": 0.55, "r²SCAN": 0.73}, "r²SCAN+rVV10": {"it_is": "a converged saddle", "zero-point_energy_above_the_free_gas's_eV": 0.11, "gas's_wavenumbers_per_cm": [170, 260, 400, 860, 4500], "gas's_bonds_Å": [0.735], "nearest_contacts_Å": "H···H 1.87, H···H 1.88, H···H 1.95, H···H 2.12, H···H 2.15, H···C 2.37", "gas's_Bader_charge": -0.01, "from_its_centre_to_the_untouched_film's_nearest_atom_Å": 1.75, "film's_largest_move_Å": "H 0.21", "film's_strain_energy_eV": 0.14, "film's_bonds_changed": "none", "gas's_atoms_from_its_centre_Å": "H -0.33 0.00 -0.16; H 0.33 0.00 0.16", "film's_atoms_within_4_Å_of_that_centre": "H 0.25 -1.73 0.85; H 0.49 -1.07 -1.57; H 0.43 1.46 1.33; H -0.97 0.54 1.82; H -0.74 -0.01 -2.24; C 0.24 -0.44 -2.41; C -0.50 1.52 1.89; H -0.53 2.13 -1.39; H 0.98 0.38 -2.44; H -2.15 -1.78 -0.98; C 0.15 -2.81 1.03; C -1.17 2.87 -0.89; Si -1.49 2.80 0.93; N -1.70 -2.57 -1.43; H -0.56 -2.91 1.86; Si -0.60 -3.59 -0.51; H -2.65 0.45 2.66; H 2.73 -2.58 -0.59; H 2.14 3.15 0.61; H 2.51 -2.01 2.14; H -2.56 0.90 -2.76; H -3.58 1.40 0.78; H -3.66 0.35 -1.50"}}, "barrier_to_diffusion_eV": {"r²SCAN+rVV10": 0.77, "rev-vdW-DF2": 0.85, "PBE0-D3(BJ)": 0.71, "r²SCAN": 0.77}, "the_step_across_that_top_in_r²SCAN+rVV10": {"gas's_move_Å": 6.4, "film's_largest_move_Å": 0.1, "smallest_ring_found_that_the_gas_passes_through": "Si₁₂C₅N₇", "top_above_the_minima_on_its_two_sides,_at_the_relaxations'_settings_eV": [0.73, 0.77]}}}, "notes_on_the_results": {"doubts": ["The relaxations from the two sides of cell 4's highest top ended in about the same place, so DFT hasn't shown what it joins."]}, "run_times": ["r²SCAN+rVV10 relaxation and vibrations of the free gas, in VASP (2 atoms): 198 s on 16 vCPUs (AMD EPYC).", "single points in r²SCAN+rVV10, then rev-vdW-DF2, then r²SCAN, then PBE0-D3(BJ), in VASP, 16 runs (2 to 142 atoms): 162 to 1,290 s each on 16 vCPUs (AMD EPYC, Intel Xeon).", "r²SCAN+rVV10 relaxation of the film alone, in VASP, 6 runs (140 atoms): 214 to 271 s each on 16 vCPUs (AMD EPYC, Intel Xeon).", "the search for sites and paths with the learned potential PET-MAD-S 1.6, 5 runs (142 atoms): 1,997 to 5,208 s each on 16 vCPUs (AMD EPYC).", "r²SCAN+rVV10 relaxation of the gas at a site, in VASP, 20 runs (142 atoms): 132 to 532 s each on 16 vCPUs (AMD EPYC, Intel Xeon).", "r²SCAN+rVV10 search for the saddle at a top, in VASP, 15 runs (142 atoms): 269 to 1,260 s each on 16 vCPUs (AMD EPYC, Intel Xeon).", "r²SCAN+rVV10 relaxations from both sides of the highest top, in VASP, 5 runs (142 atoms): 734 to 1,040 s each on 16 vCPUs (AMD EPYC, Intel Xeon).", "single points in r²SCAN+rVV10, in VASP, 10 runs (140 atoms): 171 to 413 s each on 16 vCPUs (AMD EPYC, Intel Xeon).", "r²SCAN+rVV10 vibrations of the gas in the held film, in VASP, 10 runs (142 atoms): 401 to 888 s each on 16 vCPUs (AMD EPYC, Intel Xeon)."]}